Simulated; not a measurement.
{"formula": "HoZrSb", "space_group": "I4/mmm", "property": "optical response and colour of a metal", "method": {"name": "r²SCAN+rVV10", "program": "our DFT code", "known_error": "In our tests on 21 metals, its reflectance near 633 nm missed the measured one by 4 percentage points in the median, but by 19 to 28 in copper, TiN and AuAl₂, and in an earlier test by 38 in VN."}, "notes": ["The spectrum is that of independent particles, without local fields or spin–orbit coupling. The free electrons' damping isn't calculated, but taken as 0.1 eV. The transitions between bands are smeared by 0.1 eV, and their lifetimes, which would smooth peaks and dips, are left out.", "A reflectance is a flat surface's at normal incidence, and the colour is that of its mirror reflection in daylight. They and ε are means over polarisations. The film is free-standing and has that mean ε, and the sunlight is AM1.5G. The sphere is far smaller than the wavelength, and a value for a range is a mean over photon energy.", "These are the figures of the magnetic order that is given, and can change much with that order. The plasma energy and colour can be far off if the moments are false. The 4f electrons of Ho are held in the core, so every transition from or to them is missing.", "The lowest plasmon is taken as the first energy at which ε₁ rises through zero with an ε₂ under 2, or under 5 if that zero is sharp. The strongest peak of energy loss can lie far higher. Over 8 eV ε₁ often grazes zero, so the plasmon can be many eV wide, and another zero could have counted. Its energy hasn't been tested against measurement.", "The remaining notes are on the crystal's structure and ground state.", "Ho is calculated as trivalent, with its 4f electrons held in the core, so their moment and levels are left out. Its PAW file is pslibrary's, regenerated with an added f projector that was set by agreement with VASP.", "The ground state's values with spin–orbit coupling are our DFT code's without it, plus the changes that VASP finds in r²SCAN, since our DFT code can't add it with our PAW files that hold 4f electrons in the core."], "caution": "The crystal's structure or ground state is in some doubt; see the notes after the results.", "values": {"unscreened_plasma_energy_of_free_electrons_eV": 3.39, "least_unscreened_plasma_energy_over_polarisations_eV": 2.68, "polarisation_of_plasmon_and_onset": "across c", "lowest_plasmon_eV": 16.37, "interband_onset_eV": null, "reflectance_percent": {"450 nm": 43, "550 nm": 42, "633 nm": 44, "650 nm": 45}, "permittivity_at_633_nm": {"ε1": 3.3, "ε2": 13}, "interband_ε2": {"0.5 eV": 46, "0.75 eV": 36, "1 eV": 24, "1.25 eV": 16, "1.5 eV": 13, "2 eV": 13, "3 eV": 12, "5 eV": 10}, "colour_CIELAB": {"L*": 71, "a*": 1, "b*": -1, "C*": 1}, "sunlight_absorbed_by_an_opaque_piece_percent": 50, "daylight_through_a_10_nm_film_percent": 33, "width_of_hyperbolic_range_eV": 0.0, "absorption_of_a_small_sphere_in_water_um2_per_um3": {"400 to 700 nm": 16, "700 to 1350 nm": 7.9}, "mean_interband_ε2_from_800_to_2500_nm": 25}, "structure": {"cell": {"a": 4.24, "c": 16.494}, "sites": [["Ho", "4e", 0, 0, 0.1766], ["Zr", "4c", 0, 0.5, 0], ["Sb", "4e", 0, 0, 0.366]], "relaxed_in": "r²SCAN+rVV10", "starting_structure": "a calculated one from the Materials Project"}, "ground_state": {"method": "r²SCAN+rVV10", "program": "our DFT code", "energy_above_hull_meV_per_atom": 0, "magnetic_order_without_4f_moments": "ferromagnetic", "kind_of_order_is_decided_in_this_method": false}, "notes_on_the_results": {"notes": ["The free electrons' plasma energy is 3.39 eV (3.7 across c and 2.7 along c). The plasmon is given for light polarised across c, where the crystal conducts best. That polarisation's ε₁ first rises through zero at 1.53 eV, but with an ε₂ of 14 that is too damped to count as a plasmon. The lowest zero that is sharp, or has little loss, is the plasmon at 16.37 eV.", "Up to 8 eV, the mean ε₂ of the transitions between bands has a local peak of 11 at 4.8 eV. For light polarised across c, the ε₂ of the transitions between bands is already over 1 at 0.3 eV, the lowest energy that is looked at, so no onset is given. A clear window, in which it stays under 1 just above the plasmon, is looked for only where the plasmon lies under 5 eV.", "At 633 nm, depending on the polarisation, it reflects 45% across c and 41% along c, a contrast of 4 points.", "Between 0.5 and 5 eV, a small sphere of it in water absorbs with its most prominent peak at 3.40 eV, where its cross-section for each volume is 34 μm² per μm³ and ε is −0.13 + 7.0i for the polarisation that absorbs most. By 5 eV that cross-section has risen further, to 47. The sphere's plasmon needs ε₁ near −3.5 and a small ε₂.", "From 0.98 eV to 1.53 eV, ε₁ is negative for one polarisation and positive for another, and that is the widest of several such stretches. But to count as hyperbolic it has to be larger in size than ε₂ in both, and no such range is 0.05 eV wide. Within that stretch it comes nearest at 1.20 eV, where ε is −9.9 + 16i across c and 5.9 + 17i along c.", "The remaining notes are on the crystal's structure and ground state.", "The magnetic order is undecided, since the lowest states are too close to rank with confidence. DFT often gives a metal weak moments, outside its 4f shells, that the real one lacks, so this one's may not be real."]}, "run_times": {"this_property": ["Our DFT code, r²SCAN+rVV10 single point with independent-particle optics (6 atoms, 576 k-points, 62 empty bands, spin-polarised): 13 min on 4 vCPUs (AMD EPYC)."]}}